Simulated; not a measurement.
{"formula": "Hf2GaAl6", "space_group": "C2/m", "property": "electric field gradients and quadrupole couplings", "method": {"name": "r²SCAN", "program": "dft", "known_error": "In our tests on 74 crystals, 83 quadrupole couplings of various elements lay typically 10% from the measured ones, and within 25% four times in five, though small ones can be far off."}, "notes": ["The gradients are for atoms at rest. Vzz is the tensor's principal value of largest size. A coupling is the size of eQVzz/h, for the isotope's tabulated quadrupole moment Q (Stone, IAEA, INDC(NDS)-0833, 2021). A site's number counts its element's sites in the structure's order.", "Spin–orbit coupling is left out, which can move the gradients at and beside Hf. In our tests it moved some heavy elements' by next to nothing, and Bi's in Bi₂Se₃ by over half."], "caution": "Some of these results are doubtful; see the notes after them.", "structure": {"cell": {"a": 13.084, "b": 3.991, "c": 6.339, "beta": 110.82}, "sites": [["Hf", "4i", 0.4457, 0, 0.686], ["Ga", "2a", 0, 0, 0], ["Al", "4i", 0.1065, 0, 0.6643], ["Al", "4i", 0.2223, 0, 0.3523], ["Al", "4i", 0.3268, 0, 0.9969]], "relaxed_in": "r²SCAN", "starting_structure": "a calculated one from the Alexandria database"}, "values": {"sites": {"Hf": {"Vzz_1e21_V_per_m2": -11.7, "asymmetry": 0.64, "isotope": "177Hf", "quadrupole_coupling_size_MHz": 952, "highest_NQR_line_MHz": 195}, "Ga": {"Vzz_1e21_V_per_m2": 11.7, "asymmetry": 0.04, "isotope": "69Ga", "quadrupole_coupling_size_MHz": 48.3, "highest_NQR_line_MHz": 24.2}, "Al1": {"Vzz_1e21_V_per_m2": 1.7, "asymmetry": 0.81, "Vzz_axis": "at 17° to its shortest bond (to Al)", "isotope": "27Al", "quadrupole_coupling_size_MHz": 6.01, "highest_NQR_line_MHz": 1.64}, "Al2": {"Vzz_1e21_V_per_m2": 2.39, "asymmetry": 0.54, "Vzz_axis": "at 58° to its shortest bond (to Al)", "isotope": "27Al", "quadrupole_coupling_size_MHz": 8.49, "highest_NQR_line_MHz": 2.42}, "Al3": {"Vzz_1e21_V_per_m2": -1.02, "asymmetry": 0.84, "Vzz_axis": "at 80° to its shortest bond (to Al)", "isotope": "27Al", "quadrupole_coupling_size_MHz": 3.6, "highest_NQR_line_MHz": 0.978}}}, "ground_state": {"method": "r²SCAN", "program": "dft", "energy_above_hull_meV_per_atom": 109, "magnetic_order": "none"}, "notes_on_the_results": {"notes": ["By Löwdin's projections, Al1's p orbital along the axis of Vzz holds 0.64 electrons, and the two across it 0.74 each on average; Al2's p orbital along the axis of Vzz holds 0.62 electrons, and the two across it 0.76 each on average; Al3's p orbital along the axis of Vzz holds 0.75 electrons, and the two across it 0.68 each on average. These counts move charge from anions to cations, so they compare only between sites with like neighbours, and to about 0.03 electron. In our tests an imbalance of under 0.2 electron followed the gradient poorly.", "At Hf and Ga, a coarser mesh of k-points may change the gradient by up to a quarter, or by 0.04 × 10²¹ V/m² where it is small.", "Where the asymmetry is near 1, Vzz's sign and axis say little."]}, "run_times": {"this_property": ["r²SCAN single point with electric field gradients, 2 runs (9 atoms): 24 s (1,280 k-points) and 33 s (3,000 k-points) on 16 vCPUs (Intel Xeon).", "r²SCAN single point (9 atoms, 648 k-points): 8 s on 16 vCPUs (AMD EPYC).", "Together these used 17 vCPU-minutes."]}}